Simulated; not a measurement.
{"formula": "Hf3N4", "space_group": "I-43d", "property": "lattice thermal conductivity", "of": {"temperature_K": 600}, "method": {"name": "the phonons' Boltzmann equation with three-phonon, four-phonon and isotope scattering, and wave-like tunnelling between branches, on forces from r²SCAN", "program": "The DFT code, phono3py 4.13 and FourPhonon 1.3, with our own scripts for the force constants and the isotopes' scattering", "known_error": "In our test of r²SCAN near 300 K on 44 crystals that are bonded in three dimensions, it lay typically 13% above single crystals' measured values and 50% above polycrystals', and one in ten was off by a factor of 2. Our tests used an earlier version of our scripts."}, "notes": ["The conductivity is a mean over directions, for the perfect lattice as it is at 0 K, whether or not that survives to this temperature.", "The force constants were fitted to the forces in 56 randomly displaced supercells, with Born charges found by perturbation theory with r²SCAN.", "The strongest bonds set the cubic forces' share, which says little of a loosely held atom.", "The carriers' medians are weighted by the heat that each mode carries, and that of the free path needn't be the product of the other two. These medians follow whichever modes still carry the heat, so more scattering can raise them.", "Branches are counted from the lowest at each wavevector.", "The phonons' mesh has 729 wavevectors, and a listed mode's share of the heat is that of all its equivalent wavevectors together. The modes nearest Γ also stand for the longer waves that the mesh misses, so their shares, and those of the lowest frequencies, depend on the mesh.", "Tunnelling between branches is in the conductivity, and is left out of the shares of the heat and of the medians. Tunnelling isn't calculated again for any figure in grains, with one isotope or without four-phonon scattering.", "The grains' walls are taken to scatter every phonon.", "Wavevectors q are in the reciprocal axes of the conventional cell.", "The values leave out spin–orbit coupling.", "The remaining notes are on the crystal's structure and ground state.", "The measured crystal that matches it was made under high pressure, and may be only metastable at normal pressure.", "A real form can lie above another if it is made at high pressure or temperature. DFT can also misrank two forms, as r²SCAN puts rutile above anatase, and hcp Co above bcc.", "The gap in r²SCAN is typically 20 to 30% too narrow, by our tests.", "With spin–orbit coupling a gap in r²SCAN is usually too narrow, so it needn't be nearer the real one than the gap without."], "caution": "The crystal's structure or ground state is in some doubt; see the notes after the results.", "structure": {"cell": {"a": 6.708}, "sites": [["Hf", "12a", 0.375, 0, 0.25], ["N", "16c", 0.0649, 0.0649, 0.0649]], "relaxed_in": "r²SCAN", "starting_structure": "a measured one from the Crystallography Open Database"}, "values": {"conductivity_W_per_m_K": 3.8, "isotopically_pure_conductivity_W_per_m_K": 3.8, "conductivity_in_100_nm_grains_W_per_m_K": 3.4, "lattice_thermal_diffusivity_mm2_per_s": 1.1, "isochoric_heat_capacity_MJ_per_m3_K": 3.55, "heat_carriers": {"median_free_path_nm": null, "median_speed_km_per_s": 2.0, "median_lifetime_ps": null, "percent_of_heat_capacity_that_carries_half_the_heat": null}, "frequency_below_which_heat_is_carried_cm-1": {"50%": 89, "90%": 362}, "percent_of_heat_by_frequency_cm-1": {"0 to 50": 27, "50 to 100": 27, "100 to 150": 20, "150 to 200": 11, "200 to 250": 4, "250 to 300": 0, "300 to 350": 1, "350 to 400": 2, "400 to 450": 3, "450 to 500": 1, "over 500": 4}, "percent_of_heat_by_branch": {"1": 16, "2": 18, "3": 17, "4": 4, "5": 3, "6": 4, "7 to 42": 40}, "modes_that_carry_the_most_heat": [{"branch": 3, "at": "q = (1/9, 1/9, 0)", "equivalent_wavevectors": 12, "frequency_cm-1": 41, "speed_km_per_s": 5.0, "lifetime_ps": null, "percent_of_heat": null}, {"branch": 1, "at": "q = (1/9, 1/9, 0)", "equivalent_wavevectors": 12, "frequency_cm-1": 22, "speed_km_per_s": 2.8, "lifetime_ps": null, "percent_of_heat": null}, {"branch": 2, "at": "q = (1/9, 1/9, 0)", "equivalent_wavevectors": 12, "frequency_cm-1": 25, "speed_km_per_s": 2.9, "lifetime_ps": null, "percent_of_heat": null}, {"branch": 3, "at": "q = (2/9, 1/9, 1/9)", "equivalent_wavevectors": 24, "frequency_cm-1": 67, "speed_km_per_s": 3.8, "lifetime_ps": null, "percent_of_heat": null}, {"branch": 2, "at": "q = (2/9, 1/9, 1/9)", "equivalent_wavevectors": 24, "frequency_cm-1": 39, "speed_km_per_s": 2.7, "lifetime_ps": null, "percent_of_heat": null}, {"branch": 2, "at": "q = (1/3, 2/9, 1/9)", "equivalent_wavevectors": 48, "frequency_cm-1": 57, "speed_km_per_s": 2.4, "lifetime_ps": null, "percent_of_heat": null}, {"branch": 1, "at": "q = (2/9, 1/9, 1/9)", "equivalent_wavevectors": 24, "frequency_cm-1": 39, "speed_km_per_s": 2.4, "lifetime_ps": null, "percent_of_heat": null}, {"branch": 8, "at": "q = (1/3, 2/9, 1/9)", "equivalent_wavevectors": 48, "frequency_cm-1": 122, "speed_km_per_s": 3.2, "lifetime_ps": null, "percent_of_heat": null}], "heat_capacity_weighted_anharmonic_linewidth_percent_of_frequency": 3.1, "cubic_forces_at_classical_thermal_displacements_percent_of_harmonic": 14, "four_phonon_percent_of_heat_carrying_phonons_scattering": 10, "tunnelling_percent_of_conductivity": 20}, "ground_state": {"method": "r²SCAN", "program": "dft", "energy_above_hull_meV_per_atom": 87, "magnetic_order": "none"}, "notes_on_the_results": {"notes": ["The isotopes' scattering is by Tamura's formula, with each atom's density of modes from our own sum over 23,809 wavevectors, in place of phono3py's widths. The Boltzmann equation's time includes two further solutions that were made as checks.", "In a piezoelectric crystal single modes' lifetimes are sensitive to the dynamical quadrupoles, which are left out. So the listed modes have no lifetimes or shares of the heat, and only the speed is given for the carriers.", "The conductivity would be 9% higher without four-phonon scattering, and 1% lower in the relaxation-time approximation.", "Our own correction for the longest sound waves, which phono3py's mesh samples poorly, gives 7% of the conductivity.", "A separate calculation of its harmonic spectrum, by frozen waves, found no imaginary mode at its own wavevectors.", "The remaining notes are on the crystal's structure and ground state.", "The crystal lies 87 meV per atom above another structure of this formula, one from OQMD in space group C2/m."]}, "run_times": {"this_property": ["Drawing of randomly displaced supercells: 2 s on 4 vCPUs (Intel Xeon).", "r²SCAN single point, 50 runs: from 12 s (56 atoms, 9 k-points) to 37 s (56 atoms, 12 k-points) on 16 vCPUs, summing to 18 min.", "r²SCAN single point, 10 runs: from 31 s (42 atoms, 12 k-points) to 47 s (56 atoms, 2×2×2 k-mesh) on 4 vCPUs (AMD EPYC), summing to 6.3 min.", "r²SCAN DFPT permittivity and Born charges with their ground state (14 atoms, 6×6×6 k-mesh, 6×6×6 k-mesh for the density and further k-points of its own for the field's response): 16 s on 16 vCPUs (AMD EPYC).", "phono3py and FourPhonon, phonon Boltzmann transport with three-phonon scattering and randomly sampled four-phonon processes, after a fit of force constants to given forces (14 atoms, 729 three-phonon q-points): 3.0 min on 16 vCPUs (AMD EPYC).", "Together these used 6.2 vCPU-hours."]}}